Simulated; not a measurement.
{"formula": "Ti4PdCu", "space_group": "Cmmm", "property": "orbital make-up of the electronic states", "method": {"name": "r²SCAN, with Löwdin's projections of the states", "program": "our DFT code", "known_error": "In our tests on 61 crystals, our DFT code and VASP agreed within 0.05 eV on a centre and 1 point on a share nine times in ten, but another choice of orbitals often changes a share by 10 to 60% of itself, and typically moves a centre by 0.1 eV, or by 0.3 for an early metal's d and 0.7 for a metal's p."}, "notes": ["Our DFT code projects the states on free atoms' orbitals, made orthogonal by Löwdin's method, and our own script averages over energy, so counts and shares are approximate.", "A shell's centre is the mean energy of the middle 80% of its filled states, over all its element's atoms, and its marks are the means around their 10% and 90% points. Its count includes its share of the bonds, so a formally empty shell has one too.", "Energies are from the Fermi level, and states are counted down to −12 eV, or −17 for Ti 3d. A shell may have gaps between its marks, so its centre is a mean and needn't be a level. Weight in a distant band can pull a mark far out, and the centre too.", "Densities of states are of both spins, and are converged to about 5%, except beside narrow peaks and in dips. Those at the Fermi level are averaged over about 0.1 eV, so beside a steep edge they take in its tail.", "The rest of the states lies in shells that aren't named, such as most elements' outer s, or in no orbital, as between the atoms. Most metals' empty p shells aren't projected on, so their neighbours' counts and shares take in part of that weight."], "structure": {"cell": {"a": 4.138, "b": 10.972, "c": 4.136}, "sites": [["Ti", "4i", 0, 0.337, 0], ["Ti", "4j", 0, 0.1645, 0.5], ["Pd", "2a", 0, 0, 0], ["Cu", "2c", 0.5, 0, 0.5]], "relaxed_in": "r²SCAN", "starting_structure": "a calculated one from the Open Quantum Materials Database"}, "values": {"filled_shells": {"Ti 3d": {"electrons_per_atom": 2.9, "centre_eV": -1.4, "lower_mark_eV": -3.8, "upper_mark_eV": -0.4}, "Pd 4d": {"electrons_per_atom": 9.3, "centre_eV": -3.9, "lower_mark_eV": -4.6, "upper_mark_eV": -2.2}, "Cu 3d": {"electrons_per_atom": 9.7, "centre_eV": -3.31, "lower_mark_eV": -4.2, "upper_mark_eV": -2.4}}, "states_at_the_fermi_level_per_eV_per_atom": 0.6, "mean_states_per_eV_per_atom_in_ranges_from_the_fermi_level": {"−1.5 to 0 eV": 1.13, "−0.3 to 0 eV": 0.68, "0 to 0.3 eV": 0.49, "0 to 1.5 eV": 1.28}, "shares_at_the_fermi_level_percent": {"Ti 3d": 68, "Pd 4d": 9, "Cu 3d": 2, "the rest": 21}, "states_at_the_fermi_level_per_eV_per_atom_of_its_element": {"Ti 3d": 0.61, "Pd 4d": 0.34, "Cu 3d": 0.069}}, "ground_state": {"method": "r²SCAN", "program": "our DFT code", "energy_above_hull_meV_per_atom": 10, "magnetic_order": "none"}, "notes_on_the_results": {"notes": ["Within 1.5 eV of the Fermi level the density of states, per eV and atom and averaged over about 0.1 eV, is highest (2.10) at +1.30 eV. Within 1.5 eV of the Fermi level it is lowest (0.46) at +0.20 eV."]}, "run_times": {"this_property": ["Our DFT code, r²SCAN single point with density of states (6 atoms, 9×9×9 k-mesh, 4,624-point k-mesh for the density of states): 18 s on 16 vCPUs (AMD EPYC)."]}}